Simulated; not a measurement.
{"formula": "Tl3ScPu3S8", "space_group": "R-3m", "property": "band gap", "method": {"name": "HSE06, without phonons or spin–orbit coupling", "program": "dft", "known_error": "In our tests HSE06 left no gap in two magnets that are measured to have one of about 1 eV or more."}, "notes": ["The calculation keeps the crystal's symmetry, so it could miss a gap that needs orbitals or charges to order, or atoms to pair.", "The remaining notes are on the crystal's structure and ground state.", "A partly filled 5f shell has several states in r²SCAN, and a calculation can end in one that is up to 0.1 eV per atom above the lowest, with another gap and another ranking of the magnetic orders.", "r²SCAN+rVV10 can give a metal moments that are too large, or that the real one lacks, and can choose the wrong order."], "caution": "The crystal's structure or ground state is in some doubt; see the notes after the results.", "structure": {"cell": {"a": 7.967, "c": 22.286}, "sites": [["Tl", "9d", 0.5, 0, 0.5], ["Sc", "3a", 0, 0, 0], ["Pu", "9e", 0.5, 0, 0], ["S", "6c", 0, 0, 0.2656], ["S", "18h", 0.1593, 0.8407, 0.0638]], "relaxed_in": "r²SCAN+rVV10", "starting_structure": "a calculated one from the Alexandria database"}, "values": {"band_gap_eV": 0.0}, "ground_state": {"method": "r²SCAN+rVV10", "program": "dft", "energy_above_hull_meV_per_atom": 28, "band_gap_eV": 0.0, "band_gap_with_spin_orbit_eV": 0.0, "magnetic_order": "antiferromagnetic", "kind_of_order_is_decided_in_this_method": false}, "notes_on_the_results": {"notes": ["The remaining notes are on the crystal's structure and ground state.", "The ground state's moments on plutonium are the spins alone, without the orbital moments that spin–orbit coupling brings. The real moments on plutonium, and their order, may be quite different, or they may vanish.", "The magnetic order is undecided, since the lowest states are too close to rank with confidence.", "The ground state's Fermi level lies less than 0.1 eV below a gap of about 0.3 eV, with 2 holes between them for every 30 atoms. r²SCAN puts the filled 5f levels of plutonium too high and the empty ones too low, which can close a gap.", "Spin–orbit coupling takes the ground state's density of states at the Fermi level from 0.52 to 0.62 per eV per atom."]}, "run_times": {"this_property": ["HSE06 single point with band energies, 2 runs (30 atoms, 25 k-points, bands at 4 k-points, spin-polarised): 21 to 28 min each on 32 vCPUs (Intel Xeon).", "PBEsol+U single point, 3 runs (30 atoms, 4 k-points, spin-polarised): 41 s to 1.9 min each on 4 vCPUs (Intel Xeon), summing to 3.3 min.", "PBEsol+U search for the lowest filling of the orbitals (30 atoms, 4 k-points, spin-polarised, light settings): 7.0 min on 4 vCPUs (Intel Xeon).", "Together these used 27 vCPU-hours."]}}